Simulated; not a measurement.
{"formula": "Yb2Ga", "space_group": "Pnma", "property": "Bader charges", "method": {"name": "r²SCAN, with Bader's analysis of the density", "program": "our DFT code", "known_error": "In our tests on over 100 crystals, our DFT code's and VASP's mean charges of an element differed by 0.01 e in the median, and by about 0.3 e at most, in perchlorates, where our DFT code's match a calculation with all the electrons."}, "notes": ["A Bader charge is not an oxidation state: in a salt it's usually smaller, and in an alloy it also counts how the atoms share the space.", "Our own script averages the atoms' charges, and gives any maximum of the density on a bond between two like atoms of a non-metal or metalloid to those atoms.", "Electrons between the atoms, as in an electride, count as an atom's unless the density has a maximum there.", "The values leave out spin–orbit coupling.", "The remaining notes are on the crystal's structure and ground state.", "r²SCAN binds trivalent Yb too weakly, by about 0.6 eV for each Yb atom beyond its usual error, and divalent YbCl₂ by 0.4, in our tests against measurement. It also puts Yb's filled 4f levels too high, which narrows the gap of a compound of divalent Yb or closes it."], "caution": "The crystal's structure or ground state is in some doubt; see the notes after the results.", "values": {"mean_charges_e": {"Yb": 1.07, "Ga": -2.14}, "mean_basin_volumes_Å3": {"Yb": 20.3, "Ga": 37.1}}, "structure": {"cell": {"a": 6.876, "b": 4.927, "c": 9.181}, "sites": [["Yb", "4c", 0.026, 0.25, 0.195], ["Yb", "4c", 0.1683, 0.25, 0.5716], ["Ga", "4c", 0.231, 0.25, 0.8935]], "relaxed_in": "r²SCAN", "starting_structure": "a calculated one from the Materials Project"}, "ground_state": {"method": "r²SCAN", "program": "our DFT code", "energy_above_hull_meV_per_atom": 0, "magnetic_order": "none"}, "notes_on_the_results": {"notes": ["The remaining notes are on the crystal's structure and ground state.", "Spin–orbit coupling takes the ground state's density of states at the Fermi level from 1.62 to 3.55 per eV per atom. So large a change may come from a sharp peak, and is then unreliable."]}, "run_times": {"this_property": ["Our DFT code, r²SCAN single point with Bader charges (12 atoms, 280 k-points): 33 s on 16 vCPUs (AMD EPYC)."]}}